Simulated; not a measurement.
{"formula": "CoPdO2", "space_group": "R-3m", "property": "relaxed structure and ground state", "method": {"name": "r²SCAN+rVV10", "program": "dft", "in_general": "The crystal is relaxed with density functional theory in a plane-wave PAW code, using r²SCAN+rVV10, with spin. That is r²SCAN, a meta-GGA functional, with the nonlocal rVV10 term for dispersion forces. DFT starts from a learned potential's guess (PET-MAD or PET-OMat) where that lies near the starting structure, and from the starting structure too where the guess goes far. A few collinear magnetic orders are tried wherever a moment survives, and the relaxation keeps the starting symmetry unless such an order lowers it. All this is at 0 K, for perfectly ordered crystals, without zero-point energy, spin–orbit coupling or a Hubbard U."}, "structure": {"cell": {"a": 2.814, "c": 17.72}, "sites": [["Co", "3a", 0, 0, 0], ["Pd", "3b", 0, 0, 0.5], ["O", "6c", 0, 0, 0.3875]], "relaxed_in": "r²SCAN+rVV10", "starting_structure": "a calculated one from the Materials Project", "before_relaxation": {"space_group": "R-3m", "cell": {"a": 2.863, "c": 17.873}, "sites": [["Co", "3a", 0, 0, 0], ["Pd", "3b", 0, 0, 0.5], ["O", "6c", 0, 0, 0.3875]]}}, "values": {"volume_Å3_per_atom": 10.13, "density_g_per_cm3": 8.09, "formation_energy_eV_per_atom": -1.114, "cohesive_energy_eV_per_atom": 4.9, "band_gap_eV": 0.0, "magnetic_order": "none"}, "notes_on_the_results": {"notes": ["Relaxed CoPdO₂: space group R-3m, 4 atoms in the primitive cell, 10.13 Å³ per atom, 8.09 g/cm³", "Neighbours: Co has 6 O at 1.89 Å [CoO₆ octahedron, angles 84 to 96°]. Pd has 2 O at 1.99 Å (180° apart) and 6 Pd at 2.81 Å. O has 3 Co at 1.89 Å and 1 Pd at 1.99 Å. The shortest Co–Co distance is 2.81 Å and Co–Pd 3.37 Å.", "Formation energy: −1.114 eV per atom, from ferromagnetic fcc Co (space group Fm-3m, lower in r²SCAN+rVV10 than its usual form), fcc Pd (space group Fm-3m, ferromagnetic in r²SCAN+rVV10, unlike the real metal; the moments lower it by about 10 meV per atom) and O₂ molecules.", "Magnetism: no moments.", "This is the lowest state found from 11 collinear starts. On the structure relaxed from parallel spins, rougher runs with fewer k-points give the states these energies in meV per Pd: parallel, −2.0; no moments, 0. With each relaxed and with the full k-points, the lowest of them loses its moments.", "Band gap (r²SCAN+rVV10): none, so it is a metal. The density of states at the Fermi level, averaged over about 0.1 eV, is 0.12 per eV per atom."]}, "run_times": {"this_calculation": ["r²SCAN+rVV10 single point, 13 runs: from 4 s (4 atoms, 400 k-points, light settings) to 10 s (8 atoms, 200 k-points, spin-polarised, light settings) on 4 vCPUs, summing to 95 s.", "r²SCAN+rVV10 relaxation, 5 runs (4 atoms): from 5 s (1,323 k-points, spin-polarised, 6 steps) to 13 s (5,776 k-points, spin-polarised, 4 steps) on 16 vCPUs, summing to 45 s.", "r²SCAN+rVV10 single point with band energies (4 atoms, 1,323 k-points, bands at 582 k-points): 17 s on 4 vCPUs (Intel Xeon).", "Together these used 19 vCPU-minutes."]}}